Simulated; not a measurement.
{"material": "amorphous SiO₂/largely crystalline HfO₂ with an oxide layer of 50% Be and 50% Y", "family": "dipole layers between amorphous silica and largely crystalline hafnia", "design": {"dopant": "Be", "codopant": "Y", "share": 50}, "added_cations_1e14_per_cm2": {"Be": 3.63, "Y": 3.63}, "method": "Learned potentials made this structure. NEP89 quenched the two films, and PET-MAD relaxed them, and then, with every mass set to 25 u, melted the middle of the stack at 5000 K, held it at 3200 K for 4.5 ps, cooled it to 1400 K in 9 ps and then to 100 K, and relaxed it. r²SCAN at 500 eV (PAW, Γ point, dipole correction) then relaxed it for up to 12 steps, towards 0.12 eV/Å. Atoms tagged 0 stayed where the potentials put them, and those tagged 2 moved as one body. The undoped stacks' and crystalline oxides' values were calculated beforehand in the DFT code, with the same PAW files. A threshold shift is the vacuum step of a blank, which is the same stack with a layer of HfO₂, less this stack's.", "check_against_measurements": "This method missed its check: for six elements, differences between mean shifts were 0.32 V off, where 0.25 was allowed and predicting no change gives 0.44. That supports a large change's direction, and not its size. The other quantities are unchecked. No measured shift was compared for Be. Measured with Y alone, in other stacks: −0.14 V for 0.1 nm of its oxide, and −0.22 V for 0.7 nm (Zheng et al., IEEE Transactions on Electron Devices, 2022).", "limits": "There is no silicon channel, gate metal or fixed charge, and the layer was put at the interface by hand. The potentials have no explicit long-range electrostatics. PET-MAD's energies favour large dipoles more than r²SCAN's do, so it probably exaggerates differences between layers. The slab's free faces can set its gap. The melt's height is fixed by an assumed volume for each oxide, which the added thickness mostly repeats.", "note": "This is one small glass. Its step scatters from glass to glass by 0.6 to 1.2 V, depending on the layer, so only the mean of many is a prediction. A state's shares are as the DFT code divides it among the atoms, and another division would give other shares.", "zero_of_the_shifts": "The blank only adds HfO₂ to HfO₂, which should shift nothing, yet its vacuum step lies 0.26 ± 0.05 V from that of the stack with no layer, for an unknown cause. So the zero of these shifts is unsure by about that much, and those from the blank were mostly more negative than the measured ones. This layer's mean shift is negative from the blank and positive from the stack with no layer, so the calculation doesn't show which way it moves a threshold.", "threshold_shift_of_all_cells_V": {"mean": -0.148, "standard_error": 0.07, "cells": 128, "mean_from_the_stack_with_no_layer": 0.117}, "r2SCAN": {"vacuum_step_hafnia_less_silica_eV": -0.265, "slab_gap_eV": 3.151, "highest_filled_state_shares": {"Si": 0.0, "O": 0.95, "Hf": 0.04, "Y": 0.0, "Be": 0.0}, "lowest_empty_state_shares": {"Si": 0.5, "O": 0.48, "Hf": 0.0, "Y": 0.02, "Be": 0.0}, "threshold_shift_V": -1.576, "largest_force_left_eV_per_angstrom": 0.101, "dopants": {"Be": {"effective_coordination_number": 3.17, "oxygen_bond_angstrom": 1.568, "share_of_its_oxygens_on_Si": 0.46, "share_of_its_oxygens_on_Hf": 0.54}, "Y": {"effective_coordination_number": 5.34, "oxygen_bond_angstrom": 2.26, "share_of_its_oxygens_on_Si": 0.77, "share_of_its_oxygens_on_Hf": 0.5}}, "Si_O_Si_bridges": 38, "oxygens_on_one_Si": 19, "O_O_bonds": 0}, "structure_from_the_learned_potentials": {"cell_angstrom": [10.5, 10.5, 29.0], "elements": "Si O O O O Si Si O O O Si O Si O O Si Si O Si Si O O O O O O O Si O O Si O O O O O O O Si O Si Si O O Si O Si O O O O Si O O O O Si O O O Si O O Si O O Si O O Si Si Si O O O O Hf O O Hf Hf O O O O O Hf O O O O O Hf O O O Hf O O O O O O Hf O O Hf Hf Hf O O O O O Hf O O Hf Hf Hf O O Hf O O Hf O O O O Hf Hf O O Hf O Hf O Hf Hf O Hf Hf O O Y O Be O O Y O Be O O O O Be O Y Be Y", "tags": "111110100100100011010101010011010011110010011010100100100001111001011011112111211211121112121122212211112122121221111112222221212122112222122222111111111111111111", "positions_angstrom": [[5.386, 4.774, 15.617], [6.571, 8.026, 12.606], [0.598, 8.603, 11.653], [9.103, 7.113, 13.457], [3.869, 4.992, 16.222], [1.683, 9.349, 6.181], [9.249, 6.698, 9.882], [3.358, 4.165, 8.777], [4.925, 0.256, 5.939], [8.476, 7.669, 10.887], [9.61, 0.079, 6.366], [5.833, 0.377, 8.406], [9.992, 4.192, 14.747], [0.012, 7.313, 9.058], [5.95, 8.423, 5.61], [5.747, 9.278, 8.676], [7.386, 2.533, 10.004], [0.574, 0.549, 12.904], [7.364, 8.308, 6.454], [5.148, 2.317, 10.707], [2.105, 6.207, 8.025], [9.659, 4.073, 13.125], [8.967, 1.576, 6.188], [4.892, 1.72, 14.43], [4.511, 8.769, 7.73], [5.527, 8.884, 10.227], [7.072, 8.589, 8.037], [4.584, 9.181, 6.136], [6.518, 1.383, 10.785], [3.244, 10.068, 14.129], [1.116, 0.447, 8.487], [0.548, 5.44, 14.799], [8.209, 4.13, 6.878], [3.106, 8.949, 5.458], [7.56, 5.546, 12.136], [8.736, 4.707, 15.61], [5.994, 3.407, 9.732], [5.295, 10.384, 12.486], [8.014, 2.541, 7.11], [8.266, 6.064, 8.778], [7.897, 7.161, 12.352], [0.682, 6.831, 7.653], [0.907, 7.991, 6.575], [9.151, 0.047, 11.651], [5.378, 8.938, 11.871], [1.533, 2.036, 8.472], [4.284, 3.016, 13.621], [8.243, 2.182, 8.682], [2.362, 5.878, 10.792], [2.145, 10.183, 7.493], [6.48, 2.259, 6.702], [0.224, 10.154, 11.477], [10.131, 0.107, 7.923], [10.202, 5.732, 6.997], [2.701, 2.985, 13.84], [7.892, 6.78, 6.284], [8.597, 5.654, 7.228], [3.987, 2.076, 7.512], [8.492, 9.428, 6.046], [9.843, 5.501, 10.905], [9.562, 1.327, 15.764], [4.068, 7.689, 15.027], [8.422, 3.259, 11.001], [5.31, 1.259, 7.143], [0.48, 10.253, 5.487], [3.729, 1.889, 10.018], [3.064, 2.584, 8.71], [1.006, 0.103, 10.077], [3.994, 8.163, 12.36], [2.675, 5.5, 9.345], [3.304, 8.471, 13.809], [8.8, 4.546, 11.847], [8.531, 6.31, 17.65], [5.514, 5.279, 18.2], [2.016, 9.401, 21.728], [7.065, 2.801, 19.041], [9.08, 1.877, 19.286], [8.589, 1.468, 17.059], [9.015, 9.401, 21.726], [3.848, 9.503, 18.295], [2.047, 6.921, 19.433], [3.766, 9.075, 23.541], [3.823, 8.05, 19.725], [7.181, 8.123, 19.751], [8.945, 9.041, 18.321], [2.012, 1.428, 21.526], [9.078, 6.841, 15.683], [0.173, 5.574, 19.878], [3.665, 5.515, 19.903], [5.515, 4.149, 21.726], [2.154, 2.916, 17.753], [9.016, 4.153, 21.73], [5.563, 6.861, 19.443], [4.709, 2.965, 12.072], [3.765, 1.382, 23.481], [0.264, 6.634, 23.491], [3.767, 0.014, 22.01], [5.702, 9.946, 15.109], [7.266, 6.633, 23.486], [2.017, 4.153, 21.725], [0.409, 8.098, 19.464], [7.388, 0.316, 19.809], [3.8, 0.246, 19.911], [5.553, 1.57, 19.454], [0.268, 3.823, 23.54], [5.374, 8.168, 17.698], [5.515, 7.928, 23.116], [0.264, 0.016, 22.011], [5.952, 8.094, 15.799], [7.264, 3.823, 23.542], [9.263, 3.743, 18.381], [0.264, 9.076, 23.54], [9.013, 1.429, 21.53], [0.372, 2.836, 19.857], [3.528, 4.341, 18.164], [1.966, 5.605, 17.933], [8.653, 1.0, 14.442], [7.447, 4.541, 17.892], [9.004, 7.147, 19.422], [9.015, 7.929, 23.117], [9.016, 6.68, 21.532], [3.767, 6.633, 23.488], [5.515, 2.677, 23.116], [5.513, 1.428, 21.53], [0.265, 1.383, 23.483], [2.016, 1.674, 19.257], [7.264, 9.074, 23.541], [6.191, 3.544, 16.411], [5.513, 6.676, 21.533], [5.304, 0.54, 17.742], [9.015, 2.678, 23.116], [2.014, 7.93, 23.12], [6.347, 6.07, 15.646], [7.392, 5.565, 19.845], [0.266, 5.268, 22.017], [5.516, 9.399, 21.724], [3.766, 5.266, 22.015], [7.266, 1.382, 23.487], [0.436, 9.375, 17.779], [7.266, 5.265, 22.015], [2.014, 6.68, 21.535], [2.015, 2.678, 23.112], [7.267, 0.016, 22.013], [3.765, 3.824, 23.54], [2.192, 0.143, 17.88], [1.824, 1.185, 14.56], [0.149, 7.767, 16.415], [10.472, 4.19, 19.221], [7.882, 8.34, 15.671], [1.875, 7.741, 13.971], [2.155, 6.62, 15.966], [0.104, 0.44, 19.328], [9.378, 0.623, 13.058], [5.1, 4.329, 14.099], [2.333, 8.197, 17.657], [3.98, 2.78, 19.448], [0.235, 0.257, 16.061], [7.736, 9.444, 19.156], [10.455, 2.686, 15.268], [0.775, 6.738, 12.481], [4.839, 0.161, 13.945], [6.483, 1.271, 15.952]]}, "structure_after_r2SCAN": {"cell_angstrom": [10.5, 10.5, 29.0], "elements": "Si O O O O Si Si O O O Si O Si O O Si Si O Si Si O O O O O O O Si O O Si O O O O O O O Si O Si Si O O Si O Si O O O O Si O O O O Si O O O Si O O Si O O Si O O Si Si Si O O O O Hf O O Hf Hf O O O O O Hf O O O O O Hf O O O Hf O O O O O O Hf O O Hf Hf Hf O O O O O Hf O O Hf Hf Hf O O Hf O O Hf O O O O Hf Hf O O Hf O Hf O Hf Hf O Hf Hf O O Y O Be O O Y O Be O O O O Be O Y Be Y", "tags": "111110100100100011010101010011010011110010011010100100100001111001011011112111211211121112121122212211112122121221111112222221212122112222122222111111111111111111", "positions_angstrom": [[5.801, 5.038, 15.388], [6.712, 8.116, 12.66], [0.704, 8.665, 11.613], [9.3, 7.222, 13.368], [4.314, 5.3, 16.027], [1.683, 9.349, 6.181], [9.256, 6.714, 9.873], [3.358, 4.165, 8.777], [4.925, 0.256, 5.939], [8.497, 7.716, 10.848], [9.61, 0.079, 6.366], [5.833, 0.377, 8.406], [10.28, 4.419, 14.676], [0.012, 7.313, 9.058], [5.95, 8.423, 5.61], [5.747, 9.278, 8.676], [7.438, 2.621, 10.002], [0.778, 0.662, 12.861], [7.364, 8.308, 6.454], [5.195, 2.431, 10.633], [2.105, 6.207, 8.025], [9.824, 4.189, 13.094], [8.967, 1.576, 6.188], [5.105, 1.925, 14.276], [4.511, 8.769, 7.73], [5.655, 8.875, 10.215], [7.072, 8.589, 8.037], [4.584, 9.181, 6.136], [6.551, 1.495, 10.773], [3.472, 10.253, 14.012], [1.116, 0.447, 8.487], [0.854, 5.641, 14.617], [8.209, 4.13, 6.878], [3.106, 8.949, 5.458], [7.682, 5.621, 12.177], [9.084, 4.978, 15.586], [6.062, 3.488, 9.642], [5.498, 10.471, 12.412], [8.014, 2.541, 7.11], [8.266, 6.064, 8.778], [8.029, 7.235, 12.354], [0.682, 6.831, 7.653], [0.907, 7.991, 6.575], [9.286, 0.12, 11.704], [5.552, 9.014, 11.84], [1.533, 2.036, 8.472], [4.499, 3.249, 13.521], [8.243, 2.182, 8.682], [2.426, 5.919, 10.79], [2.145, 10.183, 7.493], [6.48, 2.259, 6.702], [0.349, 10.216, 11.495], [10.131, 0.107, 7.923], [10.202, 5.732, 6.997], [2.929, 3.266, 13.814], [7.892, 6.78, 6.284], [8.597, 5.654, 7.228], [3.987, 2.076, 7.512], [8.492, 9.428, 6.046], [9.912, 5.545, 10.864], [9.884, 1.582, 15.681], [4.362, 7.926, 14.884], [8.47, 3.341, 11.008], [5.31, 1.259, 7.143], [0.48, 10.253, 5.487], [3.781, 1.911, 10.004], [3.064, 2.584, 8.71], [1.08, 0.136, 10.066], [4.14, 8.286, 12.246], [2.675, 5.5, 9.345], [3.511, 8.656, 13.7], [8.911, 4.622, 11.848], [8.913, 6.677, 17.478], [6.031, 5.638, 17.955], [2.54, 9.809, 21.514], [7.566, 3.185, 18.895], [9.594, 2.254, 19.117], [8.944, 1.78, 16.969], [9.539, 9.809, 21.513], [4.344, 9.845, 18.071], [2.562, 7.282, 19.235], [4.291, 9.483, 23.327], [4.332, 8.436, 19.517], [7.661, 8.51, 19.542], [9.446, 9.39, 18.143], [2.536, 1.836, 21.313], [9.445, 7.174, 15.567], [0.656, 5.948, 19.671], [4.212, 5.909, 19.685], [6.039, 4.558, 21.513], [2.731, 3.217, 17.502], [9.54, 4.561, 21.516], [6.076, 7.22, 19.22], [4.756, 3.188, 11.936], [4.289, 1.79, 23.267], [0.788, 7.042, 23.277], [4.291, 0.422, 21.796], [5.964, 10.209, 14.991], [7.79, 7.041, 23.272], [2.541, 4.561, 21.511], [0.918, 8.455, 19.291], [7.908, 0.692, 19.611], [4.294, 0.621, 19.676], [6.069, 1.926, 19.255], [0.792, 4.231, 23.326], [5.839, 8.464, 17.452], [6.039, 8.337, 22.903], [0.789, 0.424, 21.797], [6.319, 8.341, 15.546], [7.788, 4.231, 23.328], [9.776, 4.109, 18.192], [0.789, 9.485, 23.326], [9.537, 1.837, 21.316], [0.93, 3.211, 19.628], [4.058, 4.681, 17.981], [2.439, 5.884, 17.8], [8.92, 1.247, 14.396], [7.937, 4.837, 17.676], [9.485, 7.512, 19.236], [9.539, 8.337, 22.903], [9.541, 7.088, 21.319], [4.291, 7.041, 23.275], [6.039, 3.086, 22.902], [6.037, 1.836, 21.316], [0.789, 1.791, 23.269], [2.534, 2.017, 19.019], [7.788, 9.482, 23.327], [6.598, 3.822, 16.2], [6.037, 7.084, 21.319], [5.804, 0.867, 17.558], [9.54, 3.086, 22.902], [2.539, 8.338, 22.906], [6.749, 6.34, 15.301], [7.891, 5.944, 19.648], [0.79, 5.676, 21.804], [6.04, 9.808, 21.51], [4.29, 5.675, 21.801], [7.79, 1.79, 23.273], [0.93, 9.684, 17.613], [7.79, 5.673, 21.801], [2.538, 7.088, 21.322], [2.54, 3.086, 22.898], [7.791, 0.424, 21.799], [4.289, 4.232, 23.326], [2.685, 0.467, 17.62], [2.138, 1.405, 14.473], [0.56, 8.042, 16.266], [10.995, 4.56, 19.013], [8.253, 8.671, 15.488], [2.104, 7.907, 13.858], [2.515, 6.843, 15.833], [0.618, 0.811, 19.108], [9.611, 0.754, 13.058], [5.432, 4.508, 13.91], [2.809, 8.495, 17.454], [4.514, 3.153, 19.259], [0.568, 0.515, 15.919], [8.234, 9.82, 18.954], [10.767, 2.925, 15.185], [0.97, 6.809, 12.439], [5.062, 0.35, 13.846], [6.835, 1.54, 15.731]]}, "run_times": ["melt and quench of 2 cells with the learned potential PET-MAD, 64 runs (162 atoms): 2,547 to 5,842 s each on 4 vCPUs (AMD EPYC, Intel Xeon).", "r²SCAN relaxation, 128 runs (162 atoms): 96 to 943 s each on 16 vCPUs (AMD EPYC, Intel Xeon).", "HSE06 single point, 4 runs (162 atoms): 410 to 901 s each on 16 vCPUs (AMD EPYC, Intel Xeon)."]}